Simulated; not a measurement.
{"title": "Selective deposition: Ru(tmm)(CO)₃ [tricarbonyl(trimethylenemethane)ruthenium] on a layer of the inhibitor aniline on bare Cu(111)", "layer": {"each_molecule_binds_by": "aniline → C₆H₆N* + ½ H₂", "molecules_in_the_full_cell": 8, "molecules_per_nm2": 5.4, "note": "The layer is taken as given here, whether or not it would form and last at a process's temperature."}, "notation": "A star marks what is bound to the surface, and an inhibitor's group is written as its formula in square brackets.", "series": [{"series": "Selective deposition: Ru(tmm)(CO)₃ [tricarbonyl(trimethylenemethane)ruthenium] on a layer of aniline on each surface", "what_changes": "the surface"}, {"series": "Selective deposition: each precursor on a layer of aniline on bare Cu(111)", "what_changes": "the precursor"}, {"series": "Selective deposition: Ru(tmm)(CO)₃ [tricarbonyl(trimethylenemethane)ruthenium] on a layer of each inhibitor on bare Cu(111)", "what_changes": "the inhibitor"}], "method": {"slab": "The slab was cut from the bulk crystal, with 4 atomic layers. The lowest 2 are held at the bulk's places. Its pattern was then repeated in a wider cell. Learned potentials proposed the layer's packing. For this record DFT relaxed all but the 54 held atoms of the slab's 212 (Cu₁₀₈C₄₈H₄₈N₈), in a periodic cell of 13.08 by 13.08 Å at 120° (1.48 nm²) that is 30 Å high. Those atoms and that height are the full layer's.", "dft": "Plane-wave PAW DFT, with a cutoff of 540 eV (around which the plane waves fade out), a 2×2 mesh of k-points shifted from Γ by 0.5 and 0.5 of a step, Gaussian smearing of 0.2 eV and a dipole correction. Each gas is one molecule in a box, at the same cutoff. Structures were converged on r²SCAN+rVV10's own forces, to 0.05 eV/Å, or at worst 0.1, unless a doubt says otherwise, by our optimiser, in which a learned potential only chooses the next point. Each energy is then a single point with a search for lower electronic states, magnetic ones included. The values in optB88-vdW and rev-vdW-DF2 are such single points on r²SCAN+rVV10's structures, and not those methods' own minima or saddles.", "search": "The structures were proposed by the potential PET-MAD (PET-MAD-S 1.6, learned from r²SCAN without spin), with D3(BJ) added. For binding, the whole precursor was dropped on the layer from up to 24 starts, and the lowest were briefly annealed with the layer. A reaction's own start counts as bound too, unless the potential's way in to it has a hump that would hinder it. A lower start behind such a hump is noted, or listed as a reaction if it binds by over 1.8 eV. Each search's energies count from the lowest, in DFT, of a few forms of the layer alone, among them any lower one that it had itself made. These reactions were searched, unless a note says otherwise: up to three sorts with the face itself, at the roomiest places that the layer leaves, and the likeliest of a few sorts of attack on the inhibitor. For each, the precursor was lowered into the layer from up to 24 starts, held with its bonds half made, and annealed. The lowest structures were climbed to saddles, or scanned along those bonds. Where the top was low, the precursor was also drawn back out by stages, to look for a higher point on its way in. DFT then converged the best path's top and its products, but didn't follow the path between them. A saddle has a negative curvature in DFT along the reacting bonds, and may have soft unstable motions besides. Where none was reached, the top is a structure that springs held, without the springs' energy, which can lie above or below the true saddle. Where the way in has a top too, the values are for the one whose free energy at 500 K is estimated to be higher, and each rate takes whichever is higher by its own method and temperature. A second learned potential also annealed some of the best structures, and its structure is used where DFT found that clearly lower. A lower pose or path, or another reaction altogether, may exist.", "states": "All of these are r²SCAN+rVV10's, unless a key names another method. An atom's number is its place in the cell, and a bonded neighbour is any atom within about 1.3 times the sum of the covalent radii, which at a saddle can be a mere contact. Energies count from the surface before the step, with any arriving gas far away. The dipole is the whole cell's, and is positive where its positive end is on top. The room above a site is the mean distance to the inhibitors' nearest heavy atom from points 1.5, 3 and 4.5 Å above it, each counted up to 6 Å. Positions are those of the precursor and the atoms that hold it, with the vacuum along +z.", "rates": "Rates are by transition-state theory, from each named method's energies on r²SCAN+rVV10's structures, with a value for each temperature. The spread is the range of the methods' logarithms. rev-vdW-DF2 and optB88-vdW are close kin, so their agreement shows little. Gases are ideal, with their translation, rigid rotation, symmetry number and spin. Estimated vibrations come from a rule of ours, which turns a gas's rigid motions into soft vibrations and is fitted to calculated ones, so their prefactors are only typical ones. On 919 calculated states, most of them outside that fit, it misses the free energy's thermal part by 12% on average (about 13-fold in a rate at 280 °C), and by far more with bulky ligands, so it's shifted to match a like calculated state where there is one. For a bulky precursor that is bonded or reacting on an insulator's layer, that shift instead comes from fits of ours to how tightly its structure is held, made on about 4,000 calculated states. With each face left out in turn, they miss those states' thermal part by 5% on average (about threefold in a rate at 250 °C). They're less sure in the most crowded states, and at a top that is no saddle. On a conductor's layer the same fits are used, and are less sure, since they were made on insulators. They're corrected there by half of their mean miss on the clean face, for that precursor or else for others. Every site is taken to cover 0.2 nm², to match the calculated one, to ignore its neighbours and to trap each molecule that strikes it while it's empty. Desorption follows from that by detailed balance. “At once” marks a constant over kT/h, about 10¹³ s⁻¹, where this theory fails and no spread is given. A reaction's rate is how fast an unreacted site is converted for good, if that were its only reaction. A product can fall back until its by-product leaves, or until a further step uses it up, which is assumed to take a second. Only the time that a site spends unreacted is counted, so a rate can exceed that step's. The rate includes the wait for a molecule, so it can't exceed the collisions, and methods that all reach that limit may still differ on the barrier. Tunnelling, other conformers and a weakly bound molecule's free gliding are left out, so the spread isn't the whole error. These are single steps on an ideal face, and not rates of growth."}, "known_errors": ["This method's transition states missed our check against measurements: r²SCAN+rVV10 put 18 of 19, mostly of small molecules on silicon and metals, lower against the gas than experiments do, and was off by 0.38 eV on average (76% of their mean size, or 3.7 decades in a rate at 250 °C), and rev-vdW-DF2 by 0.30 eV (59%). A second check judged r²SCAN+rVV10's mean errors by pass marks that we fixed beforehand. Its measurements are mostly of small molecules, and its desorptions mostly of weakly bound ones, near 200 K. The 55 free-energy barriers to desorption from metals were 22% off, mostly too high, which passes, but is no better than guessing one value for all (rev-vdW-DF2 was 30% off, mostly too low, and misses). Without Au and Ag r²SCAN+rVV10's error is 32%, which would miss. The 31 on bare oxides and graphite were 18% off, which passes (rev-vdW-DF2 was 29% off, and misses). The 20 prefactors of desorption were 1.5 decades off, mostly too high, which only just passes, but is no better than guessing one value for all. The 16 free-energy barriers to a first reaction on metals were 26% off, mostly too low, which misses (rev-vdW-DF2 was 26% off, mostly too low, and misses). The 14 free-energy barriers to a layer's decomposition on metals were 51% off, mostly too high, which misses, and is no better than guessing one value for all (rev-vdW-DF2 was 50% off, and misses). The worst was four times too high, in a perfect layer that left its fragments no free site, and 3 more layers gave no value. The 10 chances that a precursor reacts at a collision were 4.2 decades off, too high in 8, which misses, and is no better than guessing one value for all (rev-vdW-DF2 was 4.0 decades off, too high in 8, and misses). About half of those references are our estimates from the dose that saturates a face, whereas the calculation is for its best site. The 12 chances that H₂ or CH₄ reacts at a collision with a metal were 1.6 decades off, too high in 12, which passes (rev-vdW-DF2 was 1.0 decades off, too high in 10, and passes). The 43 full layers' densities were 27% off, which misses. On metals the outcome was right for 42 of 43 molecules that react on heating, and 18 of 27 that leave whole, which misses. Another 5 of its slowest cases hadn't ended. No rate was checked for a precursor of Mo, Ru or Hf, on a native oxide, or for any precursor on a layer.", "The layer is one packing in a small periodic cell, on an ideal slab, and a missing molecule repeats in every cell. A real layer has a range of gaps, and boundaries and dirt, and can spread aside to make room. A co-reactant can also change it, as by hydrolysing a silane's remaining ligands. So these numbers don't say whether a real film grows. No barrier in a layer has been checked against a measurement.", "Forty cases on layers were searched again, from another seed and with twice the effort. In r²SCAN+rVV10, 76 bound states moved by 0.06 eV on average (5% of the binding), and three were lower by 0.2 to 0.9 eV. 126 reactions' tops moved by 0.15 eV (13% of their mean distance from the gas's level): 12 were lower by 0.2 to 1.3 eV, and 14 higher by 0.2 to 1.0. So the fastest rate at 250 °C moved over a hundredfold on 17 of 75 faces. Both searches share their potentials and their rules for sites, and can miss the same path.", "Outside the rates, energies are electronic ones, extrapolated to no smearing, with no zero-point, thermal or entropy terms and no spin–orbit coupling. They hold for this slab and coverage, and the slab's size wasn't varied for this case.", "These are calculated steps on ideal slabs, and no forecast of whether or where a film grows, even where the methods agree. A rule that we built on such steps called 22 of 50 published cases of selective deposition rightly (44%), where always saying “no selectivity” gets 25."], "on_the_full_layer": {"the_layer_alone": {"room_above_the_roomiest_site_Å": 1.9, "work_function_eV": 3.88, "dipole_e_Å": 0.87}, "binding": {"value": {"quantity": "adsorption energy of the whole precursor, which is negative where it binds", "eV": {"r²SCAN+rVV10": -0.37, "optB88-vdW": -0.46, "rev-vdW-DF2": -0.3}, "agreement": "The slab's 3 methods with dispersion agree on the sign, and span 0.16 eV, or 43% of r²SCAN+rVV10's value."}, "held_by": "no bond or hydrogen bond, going by distances", "shortest_distances_Å": {"its O to an inhibitor's H": 2.63}, "height_of_its_Ru_above_the_undisturbed_layer's_highest_heavy_atom_Å": 4.0, "bader_charge_of_the_bound_molecule_e": -0.01}, "reactions": [{"sort": "scission of its Ru–CO bond", "equation": "Ru(tmm)(CO)₃ → Ru(tmm)(CO)₂* + CO*"}, {"sort": "scission of its Ru–tmm bond", "equation": "Ru(tmm)(CO)₃ → Ru(CO)₃* + tmm*"}], "not_searched": ["No attack on the inhibitor was searched, since none of the usual sorts suits it and this precursor.", "The clean face's reaction Ru(tmm)(CO)₃ → C₇H₅O₃Ru* + H*, by C–H scission wasn't searched here."], "rates": {"celsius": [150, 250, 350], "gas_pressure_Pa": 10, "log10_collisions_with_a_site_per_second": [4.2, 4.2, 4.1], "the_whole_molecule": {"vibrations": "estimated", "entropy_of_adsorption_J_per_mol_K_at_250_C_and_1_bar": -184, "desorption": {"log10_rate_constant_per_second": {"r²SCAN+rVV10": ["at once", "at once", "at once"], "rev-vdW-DF2": ["at once", "at once", "at once"], "optB88-vdW": ["at once", "at once", "at once"]}}, "log10_share_of_sites_taken_if_it_did_not_react": {"r²SCAN+rVV10": [-10.2, -10.9, -11.3], "rev-vdW-DF2": [-11.0, -11.5, -11.9], "optB88-vdW": [-9.2, -10.0, -10.6], "spread": [1.8, 1.5, 1.3]}}, "reactions": [{"equation": "Ru(tmm)(CO)₃ → Ru(tmm)(CO)₂* + CO*"}, {"equation": "Ru(tmm)(CO)₃ → Ru(CO)₃* + tmm*"}]}}, "on_the_layer_with_one_molecule_missing": {"the_layer_alone": {"room_above_the_roomiest_site_Å": 2.7, "work_function_eV": 3.91, "dipole_e_Å": 0.85}, "binding": {"value": {"quantity": "adsorption energy of the whole precursor, which is negative where it binds", "eV": {"r²SCAN+rVV10": -0.47, "optB88-vdW": -0.64, "rev-vdW-DF2": -0.43}, "agreement": "The slab's 3 methods with dispersion agree on the sign, and span 0.21 eV, or 45% of r²SCAN+rVV10's value."}, "held_by": "no bond or hydrogen bond, going by distances", "shortest_distances_Å": {"its C to an inhibitor's H": 2.69}, "height_of_its_Ru_above_the_undisturbed_layer's_highest_heavy_atom_Å": 3.5, "bader_charge_of_the_bound_molecule_e": -0.02}, "reactions": [{"sort": "scission of its Ru–CO bond", "equation": "Ru(tmm)(CO)₃ → Ru(tmm)(CO)₂* + CO*"}, {"sort": "scission of its Ru–tmm bond", "equation": "Ru(tmm)(CO)₃ → Ru(CO)₃* + tmm*", "outcome": "DFT converged a saddle, which in the learned potential leads from the whole precursor to the products. The top of the way in is no saddle, but a structure with the whole precursor held where its way in between the inhibitors was hardest in the learned potential.", "values": [{"quantity": "energy of the saddle, from the layer and the gas apart", "eV": {"r²SCAN+rVV10": 2.13, "optB88-vdW": 2.4, "rev-vdW-DF2": 2.61}, "agreement": "The slab's 3 methods with dispersion agree on the sign, and span 0.48 eV, or 23% of r²SCAN+rVV10's value."}, {"quantity": "barrier, from the bound precursor to the saddle", "eV": {"r²SCAN+rVV10": 2.6, "optB88-vdW": 3.03, "rev-vdW-DF2": 3.03}, "agreement": "The slab's 3 methods with dispersion span 0.43 eV, or 17% of r²SCAN+rVV10's value."}, {"quantity": "that top less the same reaction's on the clean face, each from its own reactants apart, in its own cell and at its own best site, which needn't be the same one", "eV": {"r²SCAN+rVV10": 2.66, "optB88-vdW": 2.5, "rev-vdW-DF2": 2.61}, "agreement": "The slab's 3 methods with dispersion agree on the sign, and span 0.16 eV, or 6% of r²SCAN+rVV10's value."}, {"quantity": "reaction energy with all the products on the surface, from the layer and the gas apart", "eV": {"r²SCAN+rVV10": 1.27, "optB88-vdW": 1.54, "rev-vdW-DF2": 1.71}, "agreement": "The slab's 3 methods with dispersion agree on the sign, and span 0.44 eV, or 35% of r²SCAN+rVV10's value."}], "states": [{"state": "the top of the way in", "energy_eV": 1.41, "height_of_its_Ru_above_the_undisturbed_layer's_highest_heavy_atom_Å": 0.5}, {"state": "the reaction's top", "energy_eV": 2.13, "lengths_Å": {"Ru200–C201": 3.92, "Ru200–C202": 3.02, "Ru200–C203": 3.38, "Ru200–C204": 2.82, "C202–Cu82": 3.06}, "height_of_its_Ru_above_the_undisturbed_layer's_highest_heavy_atom_Å": -0.3, "bonded_neighbours_Å": {"Cu82": "9 Cu at 2.51 to 2.58", "Ru200": "C211 1.84, C213 1.88, C215 1.89", "C201": "H205 1.08, H206 1.09, C202 1.46, Cu94 2.15, Cu98 2.25", "C202": "C204 1.41, C203 1.45, C201 1.46, Cu83 2.36", "C203": "H207 1.08, H208 1.08, C202 1.45, Cu83 2.06", "C204": "H209 1.08, H210 1.08, C202 1.41"}, "bader_charges_e": {"Cu82": 0.06, "Ru200": 0.73, "C201": -0.3, "C202": -0.06, "C203": -0.21, "C204": -0.23}, "work_function_eV": 4.26, "dipole_e_Å": 0.56}, {"state": "the products on the surface", "energy_eV": 1.27, "lengths_Å": {"Ru200–C201": 5.96, "Ru200–C202": 5.18, "Ru200–C203": 5.39, "Ru200–C204": 4.94, "C202–Cu82": 2.9}, "height_of_its_Ru_above_the_undisturbed_layer's_highest_heavy_atom_Å": 1.4, "bonded_neighbours_Å": {"Cu82": "C204 2.07, 9 Cu at 2.51 to 2.57", "Ru200": "C211 1.84, C215 1.90, C213 1.90, C165 2.36", "C201": "H205 1.09, H206 1.09, C202 1.45, Cu98 2.14, Cu94 2.19", "C202": "C203 1.42, C204 1.44, C201 1.45, Cu83 2.13", "C203": "H207 1.08, H208 1.09, C202 1.42, Cu83 2.12", "C204": "H209 1.08, H210 1.09, C202 1.44, Cu82 2.07"}, "bader_charges_e": {"Cu82": 0.11, "Ru200": 0.65, "C201": -0.31, "C202": -0.07, "C203": -0.2, "C204": -0.21}, "work_function_eV": 4.71, "dipole_e_Å": 0.19}], "positions_Å": {"the reaction's top": "Cu82 -1.52 4.99 12.23; Cu83 -1.40 2.44 12.19; Cu94 -3.70 3.72 12.18; Cu98 -3.69 1.30 12.11; Ru200 -1.62 3.28 17.23; C201 -3.69 2.55 13.98; C202 -2.31 2.91 14.32; C203 -1.31 1.87 14.17; C204 -2.01 4.26 14.61; H205 -4.43 3.21 14.42; H206 -3.95 1.53 14.25; H207 -0.33 2.05 14.59; H208 -1.65 0.86 14.37; H209 -1.00 4.59 14.78; H210 -2.82 4.95 14.80; C211 -3.31 2.72 17.67; O212 -4.30 2.33 18.12; C213 -1.94 4.79 18.30; O214 -2.09 5.47 19.23; C215 -1.13 1.75 18.21; O216 -0.98 1.01 19.09"}}], "not_searched": ["No attack on the inhibitor was searched, since none of the usual sorts suits it and this precursor.", "The clean face's reaction Ru(tmm)(CO)₃ → C₇H₅O₃Ru* + H*, by C–H scission wasn't searched here."], "rates": {"celsius": [150, 250, 350], "gas_pressure_Pa": 10, "log10_collisions_with_a_site_per_second": [4.2, 4.2, 4.1], "the_whole_molecule": {"vibrations": "estimated", "entropy_of_adsorption_J_per_mol_K_at_250_C_and_1_bar": -184, "desorption": {"log10_rate_constant_per_second": {"r²SCAN+rVV10": ["at once", "at once", "at once"], "rev-vdW-DF2": ["at once", "at once", "at once"], "optB88-vdW": [11.3, 12.5, "at once"]}}, "log10_share_of_sites_taken_if_it_did_not_react": {"r²SCAN+rVV10": [-9.0, -9.9, -10.5], "rev-vdW-DF2": [-9.6, -10.4, -10.9], "optB88-vdW": [-7.1, -8.3, -9.2], "spread": [2.5, 2.1, 1.7]}}, "reactions": [{"equation": "Ru(tmm)(CO)₃ → Ru(tmm)(CO)₂* + CO*"}, {"equation": "Ru(tmm)(CO)₃ → Ru(CO)₃* + tmm*", "note": "By r²SCAN+rVV10 at 150 °C its product mostly falls back, so its rate rests on the assumed further step, and would be higher if that is quicker, as when its parts move apart on the metal or one of them desorbs.", "vibrations": "estimated", "over_its_transition_state_from_the_bound_molecule": {"log10_prefactor_per_second_at_250_C": 11.3, "arrhenius_activation_energy_eV_at_250_C": {"r²SCAN+rVV10": 2.54, "rev-vdW-DF2": 2.98, "optB88-vdW": 2.98}, "log10_rate_constant_per_second": {"r²SCAN+rVV10": [-19.0, -13.2, -9.3], "rev-vdW-DF2": [-24.1, -17.4, -12.8], "optB88-vdW": [-24.1, -17.4, -12.8], "spread": [5.1, 4.2, 3.5]}}, "log10_reverse_rate_constant_per_second": {"r²SCAN+rVV10": [1.8, 3.8, 5.1], "rev-vdW-DF2": [1.3, 3.3, 4.7], "optB88-vdW": [1.9, 3.8, 5.1], "spread": [0.6, 0.5, 0.4]}, "log10_rate_of_first_reaching_its_product_per_site_per_second": {"r²SCAN+rVV10": [-28.0, -23.1, -19.7], "rev-vdW-DF2": [-33.7, -27.7, -23.6], "optB88-vdW": [-31.2, -25.7, -21.9], "spread": [5.7, 4.6, 3.9]}, "log10_rate_per_site_per_second_if_it_were_the_only_reaction": {"r²SCAN+rVV10": [-29.8, -26.8, -24.8], "rev-vdW-DF2": [-35.0, -31.0, -28.3], "optB88-vdW": [-33.1, -29.5, -27.0], "spread": [5.2, 4.2, 3.5]}}]}}, "run_times": ["annealing of the layer with the learned potential PET-MAD and D3(BJ), 2 runs (199 to 212 atoms): 478 to 1,169 s each on 16 vCPUs (AMD EPYC, Intel Xeon).", "search for the precursor's poses on the layer with the learned potential PET-MAD and D3(BJ), 2 runs (216 to 229 atoms): 1,466 to 1,904 s each on 16 vCPUs (AMD EPYC).", "search for the precursor's reaction in the layer with the learned potential PET-MAD and D3(BJ), 4 runs (216 to 229 atoms): 4,195 to 5,855 s each on 16 vCPUs (AMD EPYC).", "r²SCAN+rVV10 relaxation of a molecule in the DFT code, with the learned potential PET-MAD choosing the steps (17 atoms): 42 s on 8 vCPUs (AMD EPYC).", "r²SCAN+rVV10 single point of a molecule in the DFT code, with a search for lower electronic states (17 atoms): 45 s on 8 vCPUs (AMD EPYC).", "r²SCAN+rVV10 relaxation, with the learned potential PET-MAD choosing the steps, 13 runs (199 to 229 atoms): 140 to 2,041 s each on 16 vCPUs (AMD EPYC, Intel Xeon).", "anneals by molecular dynamics, and relaxations with a learned potential, and not DFT, 6 runs (216 to 229 atoms): 81 to 218 s each on one shared H100.", "r²SCAN+rVV10 single point, with a search for lower electronic states, 9 runs (199 to 229 atoms): 2,029 to 5,121 s each on 16 vCPUs (AMD EPYC, Intel Xeon).", "r²SCAN+rVV10 search for a saddle in the DFT code, with the learned potential PET-MAD choosing the steps, 4 runs (216 to 229 atoms): 643 to 2,111 s each on 16 vCPUs (AMD EPYC, Intel Xeon).", "a run of the DFT code that needed more memory, 16 runs (216 to 229 atoms): 984 to 1,985 s each on 16 vCPUs (AMD EPYC, Intel Xeon).", "r²SCAN+rVV10 single point, with a search for lower electronic states, 2 runs (216 to 229 atoms): 994 to 1,041 s each on 32 vCPUs (AMD EPYC).", "r²SCAN+rVV10 held relaxation, with the learned potential PET-MAD choosing the steps, 3 runs (216 to 229 atoms): 496 to 1,573 s each on 16 vCPUs (AMD EPYC, Intel Xeon).", "rev-vdW-DF2 single point, with a search for lower electronic states, 2 runs (199 to 212 atoms): 1,497 to 1,605 s each on 16 vCPUs (Intel Xeon).", "optB88-vdW single point, with a search for lower electronic states, 2 runs (199 to 212 atoms): 1,103 to 1,295 s each on 16 vCPUs (AMD EPYC).", "rev-vdW-DF2 single point of a molecule in the DFT code, with a search for lower electronic states (17 atoms): 36 s on 8 vCPUs (AMD EPYC).", "optB88-vdW single point of a molecule in the DFT code, with a search for lower electronic states (17 atoms): 38 s on 8 vCPUs (AMD EPYC).", "rev-vdW-DF2 single point, with a search for lower electronic states, 9 runs (216 to 229 atoms): 508 to 2,293 s each on 32 vCPUs (AMD EPYC, Intel Xeon).", "optB88-vdW single point, with a search for lower electronic states, 9 runs (216 to 229 atoms): 528 to 2,206 s each on 32 vCPUs (AMD EPYC, Intel Xeon)."]}